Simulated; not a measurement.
{"title": "Diffusion of Ca through RuTi, by Ru vacancies", "series": ["Ca in intermetallic compounds, on a host atom's site", "Guests in RuTi, on the Ru site"], "method": "Plane-wave PAW DFT in our DFT code, in a neutral periodic cell of the ideal crystal, of fixed size, at 0 K, with no zero-point energy or spin–orbit coupling. The learned potential PET-OMat-S 1.0 proposed starting structures, and gives none of the values. r²SCAN relaxed them with quicker settings: a 2×2×2 k-mesh, a smearing of 0.2 eV, coarser grids, larger cores for a host's late metals, and plane waves that fade out around 390 eV. r²SCAN's energies are single points at those structures, on a 5×5×5 mesh (interpolated from a coarser one) with that cutoff at 450 eV and a search for lower electronic and magnetic states, and are extrapolated from a smearing of 0.1 eV to none. PBEsol, RPBE and optB86b-vdW gave single points on the coarse mesh, with spin only where r²SCAN has moments and with those structures stretched to each one's own lattice, and take r²SCAN's correction for the mesh.", "search": "The potential found 7 forms and tried 44 paths between them. r²SCAN then made 7 relaxations, screened the saddles that could matter by single points, and made 2 climbing-image elastic bands, from bent starts. No saddle's vibrations were calculated. The search allows one vacancy, within 5.6 Å of the guest, and at most one host atom on a wrong site, so it leaves out clusters of vacancies. This is diffusion through the perfect lattice, while in a real film grain boundaries are often much faster.", "definitions": "The migration barrier is the highest saddle of the lowest path found on which the guest can travel without end, over the defect's lowest form. The pair has to travel as a whole, so the vacancy must also get round the guest, or leave it and come back. A binding energy is positive where the two attract. The activation energies are the highest saddle over the lone guest on its site, with and without the cost of making the vacancy, and hold at low temperature while few guests are paired. But where a vacancy costs less than the binding energy, most guests on these sites are paired in equilibrium, so the one with equilibrium vacancies counts from the pair, and equals the migration barrier. Clusters aren't allowed for. A guest that prefers another sort of site has to pay that difference too. A removed host atom goes to a reservoir at either of two limits. Each is where the host meets that pure element (hexagonal close-packed Ru; hexagonal close-packed Ti) or, if that comes first, where the other element's vacancies cost nothing. Each method has its own limits, which are named as in r²SCAN. These are outer bounds, which ignore antisites, the host's other compounds and any that the guest would form. A relaxation volume is by how much the defect would swell a free crystal, and directions are on the conventional cell's three axes.", "known_errors": "Against measurements, the main method's activation energies with equilibrium vacancies, taken at a pure element's chemical potential or midway between the two and not at these records' narrower limits, were 51% off on average (2.25 eV, and at worst 101% too high, for Mo in MoSi₂) for 10 cases in TiC, ZrC, NbC, NiAl, MoSi₂, TiSi₂, CoSi₂ and TiN, and 9 were too high. That misses our mark for the values. The other functionals erred alike. The cell's size and the search's limits explain a part. The rest, which wasn't tested, is probably that real samples are off stoichiometry, and diffuse by clusters of defects or along boundaries. So diffusion in a real film may be many decades faster. The barrier wasn't checked apart from the other terms. In tests, a final mesh 1.6 times as dense moved 9 barriers by 0.01 eV on average (0.4% of their size, and 0.03 eV at most), and 21 vacancies' formation energies by 0.03 eV on average (1.4% of their size, and 0.13 eV at most). Cells of twice the size moved 14 barriers by 0.09 eV on average (3.0% of their size, and 0.39 eV at most), and 12 vacancies' formation energies by 0.07 eV on average (2.3% of their size, and 0.29 eV at most). VASP in our DFT code's place moved 7 barriers by 0.01 eV on average (0.3% of their size, and 0.02 eV at most), and 4 vacancies' formation energies by 0.01 eV on average (0.3% of their size, and 0.02 eV at most). The search can miss a lower path or form. Of 53 routes that a test searched again, twice as hard and with other potentials, 4 ended with a saddle or a resting form over 0.1 eV lower, and 2 with one that much higher, by up to 23% of the barrier. Binding energies are less sure in proportion. The denser mesh moved 7 of them by 0.03 eV on average (9% of their size, and 0.06 eV at most), and the larger cells moved 10 by 0.04 eV (10%, and 0.14 eV at most).", "doubts": ["Some of these results are doubtful; see the notes after them."], "host": {"name": "RuTi", "structure": "CsCl type", "space_group": "Pm-3m (221)", "r²SCAN lattice constants, Å": [3.066, 3.066, 3.066], "r²SCAN bulk modulus, GPa": 229, "supercell": "108 sites, at least 13.01 Å from their images", "formation energy, eV per atom": {"r²SCAN": -0.85, "PBEsol": -0.75, "RPBE": -0.74, "optB86b-vdW": -0.76}, "r²SCAN mean Bader charges, e": {"Ru": -1.45, "Ti": 1.45}, "r²SCAN chemical potentials, in eV from the pure elements'": {"Ru-rich": {"Ru": 0.0, "Ti": -1.7}, "Ti-rich": {"Ru": -1.7, "Ti": 0.0}}}, "values": {"migration barrier, eV": {"r²SCAN": 4.31, "PBEsol": 4.04, "RPBE": 3.89, "optB86b-vdW": 4.04}, "vacancy's formation energy, eV": {"against pure Ru": {"r²SCAN": 2.89, "PBEsol": 2.72, "RPBE": 2.51, "optB86b-vdW": 2.67}, "Ru-rich": {"r²SCAN": 2.89, "PBEsol": 2.72, "RPBE": 2.51, "optB86b-vdW": 2.67}, "Ti-rich": {"r²SCAN": 1.19, "PBEsol": 1.21, "RPBE": 1.03, "optB86b-vdW": 1.14}}, "activation energy with equilibrium vacancies, eV": {"Ru-rich": {"r²SCAN": 6.81, "PBEsol": 6.54, "RPBE": 6.1, "optB86b-vdW": 6.4}, "Ti-rich": {"r²SCAN": 5.12, "PBEsol": 5.03, "RPBE": 4.62, "optB86b-vdW": 4.87}}, "binding energy of the lowest pair, eV": {"PBEsol": 0.22, "RPBE": 0.29, "optB86b-vdW": 0.3}, "activation energy at a fixed concentration of vacancies, eV": {"r²SCAN": 3.93, "PBEsol": 3.82, "RPBE": 3.59, "optB86b-vdW": 3.73}, "r²SCAN binding energy of a pair 5.31 Å apart, eV": 0.15, "the path's highest hop that moves the guest": {"in which": "the guest moves 1.99 Å", "its top over the lowest pair, eV": {"r²SCAN": 1.18, "PBEsol": 1.11, "RPBE": 1.25, "optB86b-vdW": 1.27}}, "directions": "That barrier is for travel in all three dimensions."}, "rates": {"about": "Each is log₁₀ of a rate in s⁻¹, as ν exp(−E/kT) with that functional's energy. ν is 4.5 THz, the frequency in a sine-shaped well of the limiting hop's r²SCAN height, length and mass. That leaves out the entropy and the number of equivalent hops, which can add two or more decades, and an error of 0.1 eV is 0.75 decades at 400 °C.", "one pair's passages over the highest saddle": {"100 °C": {"r²SCAN": -45.6, "PBEsol": -42.0, "RPBE": -39.9, "optB86b-vdW": -41.8}, "400 °C": {"r²SCAN": -19.6, "PBEsol": -17.6, "RPBE": -16.5, "optB86b-vdW": -17.6}, "800 °C": {"r²SCAN": -7.6, "PBEsol": -6.3, "RPBE": -5.6, "optB86b-vdW": -6.3}}}, "the lowest form, in r²SCAN": {"form": "The guest is on a site of Ti, 0.35 Å from its centre. Empty or shared site: Ru (2.3 Å from the guest). An atom of Ti (2.9 Å from the guest) stands on a site of Ru.", "guest's nearest atoms' distances, Å": {"Ru": [2.71, 2.71, 2.71, 2.86, 2.86, 2.86], "Ti": [2.92, 2.94, 2.94, 2.94, 3.3, 3.3, 3.3]}, "guest's Bader charge, e": 1.14, "guest's Bader volume, Å³": 11.3, "guest's moment, μB": 0.03, "relaxation volume, Å³": 8.0, "atoms around the guest (x y z from it, Å)": "Ru 1.41 1.83 -1.41; Ru 1.41 -1.41 1.83; Ru -1.83 -1.41 -1.41; Ru 1.37 1.78 1.78; Ru -1.78 -1.37 1.78; Ru -1.78 1.78 -1.37; Ti -1.69 1.69 1.69; Ti 2.92 0.21 0.21; Ti -0.21 -2.92 0.21; Ti -0.21 0.21 -2.92; Ti -0.16 0.16 3.30; Ti -0.16 3.30 0.16; Ti -3.30 0.16 0.16"}, "the highest saddle, in r²SCAN": {"on a hop in which": "an atom of Ru moves 3.1 Å", "that atom's nearest atoms' distances, Å": {"Ti": [2.32, 2.32, 2.39, 2.39]}, "guest's nearest atoms' distances, Å": {"Ti": [2.73, 2.73, 2.76, 2.76, 2.84, 2.84, 2.85, 2.85], "Ru": [3.03, 3.1, 3.1, 3.12, 3.12, 3.25]}, "guest's Bader charge, e": 1.02, "guest's Bader volume, Å³": 11.6, "guest's moment, μB": 0.0, "relaxation volume, Å³": 12.8, "atoms around the guest (x y z from it, Å)": "Ti 1.45 1.63 -1.64; Ti 1.45 -1.63 -1.64; Ti 1.29 -1.84 1.60; Ti 1.29 1.84 1.60; Ti -1.79 1.58 1.54; Ti -1.79 -1.58 1.54; Ti -1.75 1.57 -1.61; Ti -1.75 -1.57 -1.61; Ru -0.20 0.00 3.03; Ru 2.71 0.00 1.51; Ru -0.18 0.00 -3.10; Ru -0.21 3.12 -0.04; Ru -0.21 -3.12 -0.04; Ru -3.25 0.00 -0.04"}, "path": {"about": "Energies here are r²SCAN's with the quicker settings, over form A, which is the lowest with the final ones. These hops can be repeated without end, and each round advances the guest by 2.17 Å along [1 0 -1] on average.", "forms": {"A": {"energy, eV": 0.0, "form": "The guest is on a site of Ti, 0.35 Å from its centre. Empty or shared site: Ru (2.3 Å from the guest). An atom of Ti (2.9 Å from the guest) stands on a site of Ru."}, "B": {"energy, eV": 0.04, "form": "The guest is on a site of Ru, 0.04 Å from its centre. Empty site: Ru (4.3 Å from the guest)."}, "C": {"energy, eV": 0.58, "form": "The guest is on a site of Ru, 0.54 Å from its centre. Empty site: Ru (2.5 Å from the guest)."}}, "hops": [{"from": "B", "to": "C", "in which": "an atom of Ru moves 3.1 Å", "top, eV": 4.07}, {"from": "C", "to": "C", "in which": "the guest moves 1.99 Å", "top, eV": 0.89}, {"from": "C", "to": "B", "in which": "an atom of Ru moves 3.1 Å", "top, eV": 4.07}]}, "notes_on_the_results": {"doubts": ["The final run for the lowest pair fell 0.27 eV into another electronic or magnetic state, and the atoms weren't relaxed again.", "A host atom's hop limits the path, and atoms can take wrong sites well under its top. Cycles with two host atoms on wrong sites weren't tried, so the barrier is an upper bound.", "The host's atoms are arranged otherwise in the lowest pair than round the lone vacancy. The other methods take r²SCAN's choice for each, which may itself make their binding energies differ."]}, "run_times": ["r²SCAN relaxation of the perfect supercell, in our DFT code (108 atoms): 68 s on 16 vCPUs (AMD EPYC).", "r²SCAN single points at the full cutoff, on the fine mesh with a search for lower electronic states, and on the coarse mesh, in our DFT code, 2 runs (107 to 108 atoms): 961 to 1,206 s each on 16 vCPUs (AMD EPYC).", "single points in PBEsol, RPBE, optB86b-vdW, in our DFT code, 2 runs (107 to 108 atoms): 183 to 217 s each on 8 vCPUs (AMD EPYC).", "relaxations of a reference crystal or molecule in each functional, in our DFT code, 8 runs (2 to 4 atoms): 6 to 19 s each on 8 vCPUs (AMD EPYC, Intel Xeon 6975P-C).", "a search for forms and paths with the learned potential PET-OMat-S 1.0, which only proposes structures (107 atoms): 355 s on 8 vCPUs (AMD EPYC).", "a stretch of the search for the lowest path, which is many r²SCAN relaxations and elastic bands, in our DFT code (107 atoms): 80 s on one H100.", "r²SCAN single points at the full cutoff, on the fine mesh with a search for lower electronic states, and on the coarse mesh, in our DFT code, 5 runs (107 to 108 atoms): 43 to 53 s each on one H100.", "single points in PBEsol, RPBE, optB86b-vdW, in our DFT code, 2 runs (107 to 108 atoms): 14 to 68 s each on one H100.", "a search for single sites' forms with the learned potential PET-OMat-S 1.0, which only proposes structures, 2 runs (107 to 108 atoms): 40 to 382 s each on 4 vCPUs (AMD EPYC, Intel Xeon).", "r²SCAN relaxations of one site, in our DFT code, 2 runs (107 to 108 atoms): 60 to 111 s each on 8 vCPUs (AMD EPYC, AMD EPYC 9755)."]}